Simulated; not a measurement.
{"formula": "C16H15ClN2O6", "space_group": "P-1", "property": "refractive index and optical absorption", "method": {"name": "r²SCAN+rVV10 by independent particles, moved to HSE06's gap, without excitons, local fields, phonons or spin–orbit coupling", "program": "dft", "known_error": "In our tests on three crystals of molecules or rare-gas atoms the refractive index was 6 to 9% too high, partly because their relaxed cells are denser than the measured ones."}, "notes": ["Local fields, which are strong in a molecule or a molecular ion, would lower the index most along its bonds, and can halve the birefringence, though they hardly changed a carbonate's.", "The onsets rest on HSE06's gap, which is too narrow in such crystals, and leave out excitons, which lower a real edge and so take back much of that error, or reverse it. In our two tests, that gap lay 0.3 and 0.4 eV above the measured edge of absorption.", "Coordinates of k are in the reciprocal axes of the conventional cell."], "caution": "The crystal's structure or ground state is in some doubt; see the notes after the results.", "structure": {"cell": {"a": 7.545, "b": 8.132, "c": 13.084, "alpha": 74.67, "beta": 79.18, "gamma": 85.72}, "sites": [["C", "2i", 0.01, 0.2034, 0.3925], ["C", "2i", 0.0376, 0.7059, 0.4415], ["C", "2i", 0.0979, 0.7174, 0.5348], ["C", "2i", 0.0956, 0.8913, 0.8626], ["C", "2i", 0.1345, 0.2267, 0.5746], ["C", "2i", 0.1442, 0.6237, 0.3583], ["C", "2i", 0.1778, 0.1374, 0.4134], ["C", "2i", 0.1915, 0.8726, 0.9561], ["C", "2i", 0.239, 0.3727, 0.9538], ["C", "2i", 0.2439, 0.1488, 0.5031], ["C", "2i", 0.2757, 0.3257, 0.8577], ["C", "2i", 0.3078, 0.3972, 0.1254], ["C", "2i", 0.3583, 0.3333, 0.0274], ["C", "2i", 0.4349, 0.2347, 0.8336], ["C", "2i", 0.4439, 0.8072, 0.0953], ["C", "2i", 0.4798, 0.7575, 0.999], ["H", "2i", 0.0327, 0.0398, 0.1251], ["H", "2i", 0.0364, 0.8071, 0.6787], ["H", "2i", 0.0675, 0.7664, 0.8536], ["H", "2i", 0.1214, 0.5721, 0.2221], ["H", "2i", 0.1182, 0.7922, 0.0306], ["H", "2i", 0.1163, 0.444, 0.9734], ["H", "2i", 0.1774, 0.9631, 0.7883], ["H", "2i", 0.1817, 0.2373, 0.6455], ["H", "2i", 0.1815, 0.3599, 0.802], ["H", "2i", 0.2141, 0.9968, 0.9683], ["H", "2i", 0.3213, 0.8779, 0.1159], ["H", "2i", 0.3759, 0.0971, 0.5169], ["H", "2i", 0.3882, 0.4329, 0.2572], ["H", "2i", 0.4666, 0.195, 0.7593], ["H", "2i", 0.4571, 0.6793, 0.8208], ["O", "2i", 0.0652, 0.647, 0.2741], ["O", "2i", 0.1581, 0.4743, 0.1406], ["O", "2i", 0.2215, 0.0227, 0.2665], ["O", "2i", 0.2856, 0.5426, 0.3688], ["O", "2i", 0.3636, 0.7917, 0.9287], ["O", "2i", 0.442, 0.0025, 0.3542], ["N", "2i", 0.2885, 0.0482, 0.339], ["N", "2i", 0.4195, 0.3743, 0.1958], ["Cl", "2i", 0.3063, 0.6394, 0.5652]], "relaxed_in": "r²SCAN+rVV10", "starting_structure": "a measured one from the Crystallography Open Database"}, "values": {"refractive_index_at_long_wavelengths": 1.79, "electronic_permittivity": 3.21, "refractive_index_at_589_nm": 1.85, "refractive_index_at_589_nm_by_polarisation": {"at 38° from b": 1.52, "at 23° from c": 1.99, "at 43° from a": 2.02}, "birefringence_at_long_wavelengths": 0.439, "birefringence_at_589_nm": 0.499, "abbe_number": null, "onset_of_direct_absorption_at_1_per_μm_eV": 3.24, "onset_above_band_gap_eV": 0.82, "onset_of_direct_absorption_at_10_per_μm_eV": 4.15, "direct_absorption_at_589_nm_per_μm": 0, "efficiency_of_an_ideal_solar_cell_0.5_μm_thick_by_direct_absorption_percent": 3.2}, "ground_state": {"method": "r²SCAN+rVV10", "program": "dft", "energy_above_hull_meV_per_atom": 310, "magnetic_order": "none"}, "notes_on_the_results": {"notes": ["Every transition is moved up by 0.82 eV, which makes the least direct gap 2.55 eV, as in HSE06. The band gap in HSE06 is 2.42 eV, and without phonons nothing is absorbed between the two.", "The transition across r²SCAN+rVV10's least direct gap, at a point near k = (0.35, −0.25, 0.44), is forbidden or nearly so: its Kane energy 2|p|²/m is under 0.01 eV. No transition at that point up to 3.0 eV higher has a mean Kane energy of 1 eV.", "Direct absorption that is under 1 per μm, but can still matter in a thick piece, begins at the least direct gap of 2.55 eV.", "Some polarisation reaches 1 per μm at 3.22 eV, and at 3.89 eV all of them do, a spread of 0.67 eV. The first polarisation lies at 42° from c and the last at 7° from b, 46° apart.", "Up to 10 eV, the mean ε₂, smoothed by 0.1 eV, has 5 peaks, of which the lowest in energy and the most prominent are 2.4 at 4.3 eV, 3.9 at 5.8 eV, 2.7 at 6.6 eV and 1.2 at 8.4 eV.", "The mean index rises by 0.0595 from 656 to 486 nm, for an Abbe number of 14.4, which doesn't count, since the crystal absorbs at or near those wavelengths.", "Sunlight (AM1.5G) offers 7.2 mA/cm² above the band gap of 2.42 eV, of which a film 500 nm thick on a mirror, with no reflection at its front, absorbs 1.7 by direct transitions. With only the radiative loss of a perfect absorber with that gap, a film's efficiency would be 3.2%.", "The remaining notes are on the crystal's structure and ground state.", "Its volume ends 6% smaller than in the measured structure from which it began. The calculation leaves out thermal and zero-point expansion.", "In our tests on crystals of molecules, so narrow a gap in r²SCAN+rVV10 was typically 25 to 40% narrower than HSE06's, which may itself be too narrow."]}, "run_times": {"this_property": ["HSE06 single point with band energies (80 atoms, 12 k-points, bands at 8 k-points): 25 s on 32 vCPUs (AMD EPYC).", "r²SCAN+rVV10 single point with independent-particle optics (80 atoms, 24 k-points, 320 bands, k·p interpolation between the k-points): 38 s on 16 vCPUs (AMD EPYC).", "r²SCAN+rVV10 single point with independent-particle optics (80 atoms, 24 k-points, 1 k-point for the optics, 102 empty bands): 36 s on 16 vCPUs (AMD EPYC).", "Together these used 33 vCPU-minutes."]}}